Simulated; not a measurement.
{"formula": "CoRhSb2", "space_group": "P-3m1", "property": "plasma frequency and Fermi velocity", "method": {"name": "r²SCAN", "program": "The DFT code and BoltzTraP2 26.3.1", "known_error": "In our tests on 28 metals, its plasma frequencies missed the measured ones by 13% in the median and were mostly too high, most of all in the magnets Fe and FeSn, at 1.7 and 2.6 times the measured."}, "notes": ["BoltzTraP2 interpolated the bands from 1038 irreducible k-points. The sums over the Fermi surface are at 300 K, without spin–orbit coupling, averaged over magnetic domains. The plasma frequency is Drude's, unscreened. All electrons are taken to have one mean free path λ, which isn't calculated. Correlations that make electrons heavier are left out.", "These are the figures of the magnetic order that is given, and can change much with that order.", "The remaining notes are on the crystal's structure and ground state.", "r²SCAN puts the magnetic metals Cr, Fe and Co too low in energy beside many of their compounds, so one that has been made can seem unstable, most of all where that element is among its competing phases."], "caution": "The crystal's structure or ground state is in some doubt; see the notes after the results.", "values": {"plasma_frequency_eV": 4.68, "rms_fermi_velocity_1e5_m_per_s": 5.65, "resistivity_times_mean_free_path_1e-16_ohm_m2": 13.3, "lowest_plasma_frequency_eV": 4.07, "highest_plasma_frequency_eV": 4.96, "resistivity_times_mean_free_path_along_best_axis_1e-16_ohm_m2": 11.8, "resistivity_times_mean_free_path_along_worst_axis_1e-16_ohm_m2": 17.8}, "structure": {"cell": {"a": 3.915, "c": 5.392}, "sites": [["Co", "1a", 0, 0, 0], ["Rh", "1b", 0, 0, 0.5], ["Sb", "2d", "1/3", "2/3", 0.2333]], "relaxed_in": "r²SCAN", "starting_structure": "a calculated one from the Open Quantum Materials Database"}, "ground_state": {"method": "r²SCAN", "program": "dft", "energy_above_hull_meV_per_atom": 113, "magnetic_order": "antiferromagnetic"}, "notes_on_the_results": {"notes": ["The plasma frequency is 4.96 eV in the ab plane and 4.07 along c, with a root mean square of 4.68. On their own k-mesh, these sums have 0.47 states per eV and atom at the Fermi level.", "The resistivity times λ is 11.8 × 10⁻¹⁶ Ω m² in the ab plane and 17.8 along c, with a harmonic mean of 13.3.", "The remaining notes are on the crystal's structure and ground state.", "Only some starts reach its moments, and DFT often gives such a metal moments that the real one lacks, so this one's may not be real."]}, "run_times": {"this_property": ["r²SCAN single point with band energies, 6 runs (8 atoms, 1,950 k-points, spin-polarised): from 41 s (bands at 320 k-points) to 62 s (bands at 519 k-points) on 16 vCPUs (AMD EPYC), summing to 5.4 min.", "BoltzTraP2, band interpolation and Boltzmann transport, 3 runs (8 atoms, 16 bands): from 9 s (140 irreducible k-points) to 13 s (1,038 irreducible k-points) on 4 vCPUs (AMD EPYC), summing to 32 s.", "Together these used 88 vCPU-minutes."]}}